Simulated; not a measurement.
{"formula": "Rb3KF6", "space_group": "C2/m", "property": "magnetic ground state among collinear orders", "method": {"name": "r²SCAN", "program": "dft", "known_error": "On insulators without a U in our tests, it told rightly whether a magnet has a net moment or is an antiferromagnet in 124 of 135, missed measured ordered moments by 0.4 μB on average, and gave an order to 9 of 22 that really have none. Its competing phases and elements may have used any of our builds. Put on one zero, their energies agreed within 0.13 meV per atom in nine of ten, but about one magnetic run in fifty ended in another state."}, "notes": ["The moments are spins alone, and a site's is that within a sphere whose radius is about 0.4 of its atom's shortest bond.", "A label such as F2 counts that element's sites, in the structure's order.", "Where the moments lie on non-metals, the gap in r²SCAN can be far narrower than a hybrid functional's."], "caution": "Some of these results are doubtful; see the notes after them.", "values": {"magnetic_order": "antiferromagnetic", "kind_of_order_is_decided_in_this_method": true, "net_moment_μB_per_formula_unit": 0.0, "site_moments_μB": {"F2": [0.46, -0.46]}, "list_of_orders": [{"order": "the ground state's order (spins opposed in all of the F2–F2 pairs at 2.66 Å, all at 4.53 Å and all at 5.02 Å)", "energy_meV_per_magnetic_atom": -14.2}, {"order": "spins opposed in all of the F2–F2 pairs at 2.66 Å, all at 4.53 Å and none at 5.02 Å", "energy_meV_per_magnetic_atom": -14.1}, {"order": "spins opposed in all of the F2–F2 pairs at 2.66 Å, none at 4.53 Å and all at 5.02 Å", "energy_meV_per_magnetic_atom": -14.1}, {"order": "spins opposed in all of the F2–F2 pairs at 2.66 Å, none at 4.53 Å and none at 5.02 Å", "energy_meV_per_magnetic_atom": -14.1}, {"order": "parallel spins", "energy_meV_per_magnetic_atom": 0}]}, "structure": {"cell": {"a": 9.42, "b": 9.132, "c": 7.039, "beta": 131.23}, "sites": [["Rb", "2a", 0, 0, 0], ["Rb", "4h", 0, 0.2854, 0.5], ["K", "2b", 0, 0.5, 0], ["F", "4i", 0.2982, 0, 0.5124], ["F", "8j", 0.247, 0.1454, 0.9735]], "relaxed_in": "r²SCAN", "starting_structure": "a calculated one from the Alexandria database"}, "ground_state": {"method": "r²SCAN", "program": "dft", "energy_above_hull_meV_per_atom": 75}, "notes_on_the_results": {"notes": ["By their coarse meshes of k-points, the list's energies can be several meV off.", "Spins are parallel out to 1.94 Å, and opposed in all of the F2–F2 pairs at 2.66 Å. The spins form (110) layers 1.1 to 1.6 Å apart, two up and two down.", "This is the lowest state found from 31 collinear starts. The list's distances and energies, per magnetic atom, are from rougher runs with fewer k-points, on one structure close to the final one. With the two compared states relaxed and with the full k-points, this state lies 9.2 meV per magnetic atom below parallel spins. The list leaves out further states, from −0.1 up. The atoms that count as magnetic here are 2/3 of the F."]}}